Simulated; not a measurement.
{"formula": "Ba2CaBi2", "space_group": "Cmc2_1", "property": "spin–orbit splittings at the band edges", "method": {"name": "r²SCAN with spin–orbit coupling", "program": "dft", "known_error": "In our tests on 11 semiconductors with no atom heavier than tellurium, r²SCAN's split-off energies were typically 5% under the measured ones (in Carrier and Wei, arXiv:cond-mat/0403409), while its gaps are usually too narrow, and its spin splittings have had only one test against measurement (Sakano et al., arXiv:1205.3005)."}, "notes": ["The bands, and so the gap, were made self-consistent with spin–orbit coupling, with no atom moved.", "Coordinates of k are in the reciprocal axes of the conventional cell.", "The remaining notes are on the crystal's structure and ground state.", "Without spin–orbit coupling, the gap in r²SCAN+rVV10 of a compound of Pb, Bi or Po can be far wider than the real one, as it is in PbTe and Bi₂Te₃.", "With spin–orbit coupling a gap in r²SCAN+rVV10 is usually too narrow, so it needn't be nearer the real one than the gap without."], "caution": "Some of these results are doubtful; see the notes after them.", "structure": {"cell": {"a": 5.169, "b": 19.292, "c": 8.694}, "sites": [["Ba", "4a", 0, 0.0361, 0], ["Ba", "4a", 0, 0.2018, 0.3338], ["Ca", "4a", 0, 0.404, 0.1521], ["Bi", "4a", 0, 0.1762, 0.7428], ["Bi", "4a", 0, 0.438, 0.7903]], "relaxed_in": "r²SCAN+rVV10", "starting_structure": "a calculated one from the Alexandria database"}, "values": {"r²SCAN_gap_without_the_coupling_eV": 1.19, "r²SCAN_gap_with_the_coupling_eV": 0.83, "valence_top_at": "near k = (0.02, 0.02, 0)", "conduction_bottom_at": "zone-boundary point k = (0, 1, 0)", "valence_spin_splitting_meV": 34, "valence_spin_splitting_coefficient_α_eV_Å": 0.68, "conduction_spin_splitting_meV": 0, "conduction_spin_splitting_coefficient_α_eV_Å": 0.06}, "ground_state": {"method": "r²SCAN+rVV10", "program": "dft", "energy_above_hull_meV_per_atom": 1, "magnetic_order": "none"}, "notes_on_the_results": {"notes": ["Without the coupling, the valence edge at Γ has three levels within 185 meV. With it, the second pair of levels there lies 120 meV lower than the first, and the third 449 meV lower. The closest fit to one threefold level has a split-off energy of 367 meV. That doesn't count as a value, since without the coupling another level lies only 262 meV beyond them, and may be among those pairs.", "Without the coupling, the conduction edge isn't a threefold level that lies clear of the other bands, so it gets no split-off energy.", "Spins at the valence edge: the band's two branches lie 34 meV apart. The edge lies 0.026 Å⁻¹ from Γ, where time reversal makes them meet, and 9.8 meV higher than the band there. Near Γ they part by 2αk, with a linear coefficient α of 0.68 eV Å along [1 0 0], 0.23 along [0 1 0], and next to nothing at right angles to both. The spins keep mostly to one axis, along [0 1 0]. Their component along it makes up 98% of their squared length, with each direction of k weighted by its splitting squared. But the spin–orbit field that splits the branches keeps less to one axis than the spins do, since they follow it more fully along some axes than along others. The field's share, which is the largest α² over the sum of α² along α's three principal axes, is 90%, and counts as the overall share. Rashba's pattern makes up 65% of the spins' squared length, with the same weights.", "Spins at the conduction edge: the band's two branches lie within 1 meV of each other. Near the zone-boundary point k = (0, 1, 0) they part by 2αk, with a linear coefficient α of 0.06 eV Å along [1 0 0], under 0.05 along [0 1 0], and next to nothing at right angles to both. The spins circle round the point at right angles to k, in Rashba's pattern. Their component along any one axis makes up at most 79% of their squared length, with each direction of k weighted by its splitting squared. Rashba's pattern makes up 91% of the spins' squared length, with the same weights."]}, "run_times": {"this_property": ["r²SCAN single point, 2 runs (10 atoms): 14 s (24 k-points) and 33 s (120 k-points) on 4 vCPUs (AMD EPYC).", "r²SCAN single point with band energies, 2 runs (10 atoms, 24 k-points): 16 s (bands at 8 k-points) and 36 s (bands at 49 k-points) on 4 vCPUs (AMD EPYC).", "r²SCAN+SOC single point with band energies (10 atoms, 24 k-points, with a search for the band edges over many further k-points): 77 s on 16 vCPUs (AMD EPYC).", "Together these used 27 vCPU-minutes."]}}